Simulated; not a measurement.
{"formula": "Fe2TiGa", "space_group": "Fm-3m", "property": "Bader charges", "method": {"name": "r²SCAN, with Bader's analysis of the density", "program": "our DFT code", "known_error": "In our tests on over 100 crystals, our DFT code's and VASP's mean charges of an element differed by 0.01 e in the median, and by about 0.3 e at most, in perchlorates, where our DFT code's match a calculation with all the electrons."}, "notes": ["A Bader charge is not an oxidation state: in a salt it's usually smaller, and in an alloy it also counts how the atoms share the space.", "Our own script averages the atoms' charges, and gives any maximum of the density on a bond between two like atoms of a non-metal or metalloid to those atoms.", "Electrons between the atoms, as in an electride, count as an atom's unless the density has a maximum there.", "The remaining notes are on the crystal's structure and ground state.", "r²SCAN puts the magnetic metals Cr, Fe and Co too low in energy beside many of their compounds, so one that has been made can seem unstable, most of all where that element is among its competing phases.", "r²SCAN can give a metal moments that are too large, or that the real one lacks, and can choose the wrong order."], "caution": "The crystal's structure or ground state is in some doubt; see the notes after the results.", "structure": {"cell": {"a": 5.962}, "sites": [["Fe", "8c", 0.25, 0.25, 0.25], ["Ti", "4a", 0, 0, 0], ["Ga", "4b", 0.5, 0.5, 0.5]], "relaxed_in": "r²SCAN", "starting_structure": "a measured one from the Crystallography Open Database"}, "values": {"mean_charges_e": {"Fe": -0.41, "Ti": 1.19, "Ga": -0.37}, "mean_basin_volumes_Å3": {"Fe": 14.1, "Ti": 10.1, "Ga": 14.8}}, "ground_state": {"method": "r²SCAN", "program": "our DFT code", "energy_above_hull_meV_per_atom": 103, "magnetic_order": "ferrimagnetic"}, "notes_on_the_results": {"notes": ["The remaining notes are on the crystal's structure and ground state.", "Its volume ends 6% larger than in the measured structure from which it began, which is beyond the usual error."]}, "run_times": {"this_property": ["Our DFT code, r²SCAN single point with Bader charges (4 atoms, 16×16×16 k-mesh, spin-polarised): 21 s on 4 vCPUs (AMD EPYC)."]}}